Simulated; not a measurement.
{"formula": "Li8CoN3", "space_group": "C2/m", "property": "relaxed structure and formation energy", "method": {"name": "r²SCAN", "program": "dft", "known_error": "On compounds other than oxides and halides in our tests, it missed measured formation enthalpies by 0.06 eV per atom and volumes by 1.6% on average. Its competing phases and elements may have used any of our builds. Put on one zero, their energies agreed within 0.13 meV per atom in nine of ten, but about one magnetic run in fifty ended in another state."}, "notes": ["The hull is built from a list of measured and predicted phases of these elements, in the same method. Most of those were relaxed by a learned potential and then loosely by DFT, which in a few left the potential's cell as it was.", "In our tests the cohesive energies of 22 transition metals missed by 0.4 eV per atom on average, and a compound carries its elements' errors in proportion.", "A label such as Li1 counts that element's sites, in the structure's order.", "The formation energy is relative to bcc Li, ferromagnetic fcc Co (lower in r²SCAN than its usual form) and N₂ molecules.", "Our list of phases has no other structure of this formula, so none was compared.", "Its gap is called direct or indirect in the zone of the magnetic cell, which is twice as large as the crystal's primitive cell and folds its bands.", "r²SCAN can choose the wrong magnetic order, or give one to a crystal that really has none."], "caution": "Some of these results are doubtful; see the notes after them.", "values": {"formation_energy_eV_per_atom": -0.442, "energy_above_hull_meV_per_atom": 0, "cohesive_energy_eV_per_atom": 3.08, "band_gap_eV": 0.46, "gap_is_direct": false, "least_direct_gap_eV": 0.48, "density_g_per_cm3": 2.02, "volume_Å3_per_atom": 10.74, "magnetic_order": "antiferromagnetic", "kind_of_order_is_decided_in_this_method": true, "net_moment_μB_per_formula_unit": 0.0, "dimensions_of_bonding": 3, "is_polar": false, "nearest_neighbours_Å": {"Co–N": 1.8, "Li–N": 1.92, "Li–Li": 2.1}, "neighbours": {"Li1": "5 Li (1 at 2.10, 2 at 2.13 and 2 at 2.66 Å), 3 N (2 at 2.11 and 1 at 2.12 Å) and 1 Co at 2.66 Å", "Li2": "3 N (1 at 2.11 and 2 at 2.17 Å) [LiN₃, with angles of 115 and 118°]", "Li3": "2 N at 1.92 Å (176° apart) and 3 Li (1 at 2.56 and 2 at 2.66 Å)", "Li4": "3 N (1 at 2.08 and 2 at 2.10 Å) and 3 Li (2 at 2.13 and 1 at 2.18 Å)", "Co": "2 N at 1.80 Å (180° apart) and 6 Li (4 at 2.57 and 2 at 2.66 Å)", "N1": "8 Li (2 at 1.92, 2 at 2.08 and 4 at 2.11 Å) [NLi₈ hexagonal bipyramid]", "N2": "1 Co at 1.80 Å and 7 Li at 1.92 to 2.17 Å [distorted NCoLi₇ hexagonal bipyramid]"}, "shortest_distances_of_other_pairs_Å": {"Co–Co": 3.65}, "lowest_mixture_of_other_formulas": [{"formula": "Li3N", "space_group": "P6/mmm", "share_of_atoms": 0.778, "formation_energy_eV_per_atom": -0.446, "structure_is_from": "the Materials Project"}, {"formula": "Li3CoN2", "space_group": "Ibam", "share_of_atoms": 0.167, "formation_energy_eV_per_atom": -0.403, "structure_is_by_analogy": true}, {"formula": "Co", "share_of_atoms": 0.056}], "energy_above_that_mixture_meV_per_atom": -28}, "structure": {"cell": {"a": 9.73, "b": 3.651, "c": 7.341, "beta": 98.59}, "sites": [["Li", "4i", 0.0262, 0, 0.3661], ["Li", "4i", 0.3125, 0, 0.987], ["Li", "4i", 0.3255, 0, 0.3382], ["Li", "4i", 0.3942, 0, 0.7258], ["Co", "2a", 0, 0, 0], ["N", "2d", 0, 0.5, 0.5], ["N", "4i", 0.1587, 0, 0.1618]], "relaxed_in": "r²SCAN", "before_relaxation": {"source": "a guess, made by putting other elements into another crystal's structure, and relaxing or resizing it with learned potentials", "space_group": "C2/m", "cell": {"a": 9.782, "b": 3.648, "c": 7.344, "beta": 98.9}, "sites": [["Li", "4i", 0.0272, 0, 0.3675], ["Li", "4i", 0.3105, 0, 0.9847], ["Li", "4i", 0.3269, 0, 0.3365], ["Li", "4i", 0.395, 0, 0.7263], ["Co", "2a", 0, 0, 0], ["N", "2d", 0, 0.5, 0.5], ["N", "4i", 0.1587, 0, 0.1596]]}}, "notes_on_the_results": {"notes": ["DFT reaches this structure both by itself and after a learned potential has taken the relaxation's first steps. No distortion of lower symmetry was looked for, except any that an order of spins or orbitals brings, so the crystal may be unstable against one.", "Through its 2 to 3 N, each Li shares edges with 0 to 3 Li, and corners with 12 to 14 Li (Li–N–Li 79 to 180°). That count leaves out Co.", "The relaxed crystal is itself among the listed phases, one built by analogy with a form of Li₈CuN₃.", "Without a U, the gap in r²SCAN of a compound with moments on an open d shell can be several times too narrow."]}, "run_times": {"relaxation_and_ground_state": ["The learned potential PET-OMat, first guess at the structure, which DFT may not use (12 atoms): 7 s on 4 vCPUs (AMD EPYC).", "r²SCAN single point, 9 runs (12 atoms): from 9 s (108 k-points, light settings) to 19 s (144 k-points, spin-polarised, light settings) on 4 vCPUs (Intel Xeon), summing to 2.3 min.", "r²SCAN single point, 10 runs (spin-polarised): from 3 s (24 atoms, 60 k-points, light settings) to 10 s (24 atoms, 150 k-points) on 16 vCPUs, summing to 74 s.", "r²SCAN relaxation, 2 runs (12 atoms, spin-polarised): 7 s (81 k-points, 4 steps) and 12 s (162 k-points, 7 steps) on 16 vCPUs (Intel Xeon).", "r²SCAN single point with band energies, 2 runs (24 atoms, 150 k-points, spin-polarised): 15 s (bands at 52 k-points) and 56 s (bands at 299 k-points) on 16 vCPUs.", "Together these used 54 vCPU-minutes."]}}